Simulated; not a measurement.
{"material": "amorphous Ge₅₀Sb₁₄Si₆S₃₀", "nominal_atomic_percent": {"Ge": 50.0, "S": 30.0, "Sb": 14.0, "Si": 6.0}, "how_its_cells_were_made": "A learned potential (a NEP) cooled 6 melts of about 100 atoms (starting temperature 1200 K) at 0.7 K/ps, under 0.3 GPa, and another, PET-MAD, annealed them. VASP, in r²SCAN+rVV10 without spin, then relaxed each glass's atoms and volume at 0 K. The melts were cooled under a load, which was chosen to bring six trial glasses near their measured densities. So fast a quench leaves more disorder than a real glass has, and the composition may really crystallise or unmix.", "cell": "Number 3 of 6. One cell's values scatter about the glass's.", "atoms_in_the_cell": {"Ge": 50, "S": 30, "Sb": 14, "Si": 6}, "structure": {"method": "A learned potential's quench, last relaxed in r²SCAN+rVV10 by our DFT code.", "cubic_cell_side_angstrom": 13.552, "positions_angstrom": {"Ge": [[6.53, 8.12, 11.41], [2.92, 9.34, 3.05], [4.61, 11.07, 7.23], [8.36, 13.2, 3.21], [11.91, 12.99, 3.84], [11.37, 10.19, 6.91], [8.11, 3.0, 1.67], [6.46, 9.66, 4.13], [4.1, 8.67, 6.86], [8.53, 12.8, 9.12], [9.33, 6.58, 2.34], [4.28, 13.09, 3.72], [0.7, 0.81, 11.04], [10.2, 9.67, 10.85], [8.44, 6.39, 9.62], [2.78, 12.66, 7.97], [2.8, 0.41, 12.42], [7.12, 11.34, 12.6], [2.17, 8.46, 5.29], [5.65, 11.71, 5.19], [6.63, 11.08, 8.74], [12.08, 9.88, 12.41], [7.53, 4.63, 4.95], [11.96, 1.54, 2.49], [8.15, 6.76, 6.13], [9.54, 1.78, 3.25], [9.91, 7.87, 0.34], [6.7, 1.13, 11.88], [8.54, 13.12, 11.67], [8.86, 9.81, 3.96], [4.34, 7.33, 8.96], [6.11, 13.41, 2.16], [12.24, 1.78, 12.14], [5.17, 4.48, 12.06], [6.15, 1.76, 0.67], [0.58, 12.05, 4.39], [2.36, 11.75, 2.72], [0.37, 10.22, 6.08], [1.77, 5.96, 4.87], [5.19, 9.59, 2.14], [5.38, 11.58, 0.75], [7.85, 12.67, 5.53], [1.6, 0.13, 5.92], [5.9, 7.68, 5.38], [8.24, 0.93, 7.18], [13.35, 13.04, 9.0], [10.76, 7.59, 9.64], [5.41, 11.2, 10.81], [4.33, 5.96, 4.41], [8.38, 9.29, 12.46]], "S": [[9.41, 3.14, 13.36], [1.03, 11.13, 8.3], [10.67, 6.2, 12.53], [12.83, 2.96, 4.17], [6.12, 1.74, 7.66], [9.72, 7.7, 4.3], [11.26, 13.32, 6.03], [7.76, 2.72, 10.66], [12.85, 3.49, 13.53], [3.41, 6.07, 12.42], [5.34, 4.21, 5.42], [3.88, 5.1, 2.19], [0.69, 7.64, 8.38], [10.78, 8.07, 7.44], [1.88, 4.84, 6.87], [1.14, 2.61, 9.63], [12.66, 12.03, 12.8], [11.27, 2.9, 10.46], [12.11, 4.77, 8.12], [9.01, 10.65, 6.11], [11.09, 5.16, 2.31], [0.34, 8.96, 11.38], [12.89, 6.46, 5.31], [7.26, 5.96, 11.58], [5.63, 7.79, 0.89], [0.24, 5.52, 11.11], [11.85, 8.89, 0.86], [4.56, 3.93, 9.83], [7.78, 4.75, 8.16], [2.07, 8.03, 1.36]], "Sb": [[12.99, 1.33, 6.94], [10.94, 11.61, 9.14], [3.6, 2.58, 0.25], [10.17, 11.46, 2.35], [1.83, 1.81, 2.43], [4.57, 0.17, 10.44], [10.68, 0.01, 13.36], [6.88, 8.37, 8.74], [9.49, 2.88, 5.68], [2.74, 11.57, 0.03], [7.07, 5.29, 2.39], [3.97, 8.96, 11.24], [0.84, 4.46, 2.77], [3.36, 1.75, 4.84]], "Si": [[3.73, 6.77, 0.85], [6.45, 3.29, 9.13], [13.03, 3.96, 9.86], [0.08, 5.92, 7.17], [10.97, 4.52, 0.29], [13.15, 7.33, 10.17]]}}, "density": {"method": "The volume that VASP's r²SCAN+rVV10 gave after the learned potential's quench.", "known_error": "It was about 4% under the measured density in 32 chalcogenide glasses and films.", "g_per_cm3": 4.31}, "thermal_conductivity": {"method": "Calculated by the harmonic theory of Allen and Feldman, in r²SCAN+rVV10 without spin, by our plane-wave PAW DFT code. That relaxed the cell's atoms again at its volume, to 0.003 eV/Å, and found its force constants by perturbation theory, at 300 eV and Γ. They were interpolated to 4×4×4 wavevectors. The long-ranged forces of the Born charges are left out in this cell, where the filled and empty levels at that k-point, which may be a defect's, lie within 0.5 eV, and the levels there are smeared by 0.05 eV. A mode's diffusivity sums its couplings to the others by the heat flux, and we gave that sum's delta function a Gaussian's standard deviation of 0.57 meV, which is four spacings of the lower half of the modes. The modes have Bose–Einstein statistics, and the structure is frozen at every temperature. Anharmonicity, the long free paths of sound waves, any electrons' heat and a film's interfaces are left out.", "known_error": "It usually reads low, and it failed its check on changes. For about 35 chalcogenide glasses and films at room temperature, it gave a median of about 0.75 of the measured value, and 0.6 to 1.15 for eight in ten. Most bulk selenides read about 0.7, as did Ge₂Sb₂Te₅, the best-measured film, while one laboratory's films and two Te-rich glasses mostly read high. It followed the changes among bulk Ge–Ga–Se glasses, but among like tellurides it did worse than assuming none. Other temperatures are unchecked, and many such glasses soften or crystallise below 600 K.", "at_300_k_w_per_m_k": 0.224, "along_x_y_and_z_at_300_k_w_per_m_k": [0.197, 0.246, 0.23], "by_temperature_w_per_m_k": {"100 K": 0.19, "150 K": 0.209, "200 K": 0.218, "250 K": 0.222, "300 K": 0.224, "400 K": 0.227, "500 K": 0.228, "600 K": 0.229}}, "run_times": ["r²SCAN+rVV10 relaxation, perturbation theory and Allen–Feldman sums in our DFT code (100 atoms): 700 s on 16 vCPUs (AMD EPYC)."]}